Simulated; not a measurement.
{"formula": "SrCoPdGe2", "space_group": "I-4m2", "property": "orbital make-up of the electronic states", "method": {"name": "r²SCAN, with Löwdin's projections of the states", "program": "our DFT code", "known_error": "In our tests on 61 crystals, our DFT code and VASP agreed within 0.05 eV on a centre and 1 point on a share nine times in ten, but another choice of orbitals often changes a share by 10 to 60% of itself, and typically moves a centre by 0.1 eV, or by 0.3 for an early metal's d and 0.7 for a metal's p."}, "notes": ["Our DFT code projects the states on free atoms' orbitals, made orthogonal by Löwdin's method, and our own script averages over energy, so counts and shares are approximate.", "A shell's centre is the mean energy of the middle 80% of its filled states, over all its element's atoms, and its marks are the means around their 10% and 90% points. Its count includes its share of the bonds, so a formally empty shell has one too.", "Energies are from the Fermi level, and states are counted down to −12 eV, or −17 for Ge 4s and Ge 4p. A shell may have gaps between its marks, so its centre is a mean and needn't be a level. Weight in a distant band can pull a mark far out, and the centre too.", "Densities of states are of both spins, and are converged to about 5%, except beside narrow peaks and in dips. Those at the Fermi level are averaged over about 0.1 eV, so beside a steep edge they take in its tail.", "The rest of the states lies in shells that aren't named, such as most elements' outer s, or in no orbital, as between the atoms. Most metals' empty p shells aren't projected on, so their neighbours' counts and shares take in part of that weight.", "The empty d shell of Sr is projected on for the shares, and not for the counts.", "The d shell of Sr is wide enough to take in part of the neighbours' states, so its weight at the Fermi level can be too high.", "The remaining notes are on the crystal's structure and ground state.", "r²SCAN puts the magnetic metals Cr, Fe and Co too low in energy beside many of their compounds, so one that has been made can seem unstable, most of all where that element is among its competing phases.", "r²SCAN can give a metal moments that are too large, or that the real one lacks, and can choose the wrong order."], "values": {"filled_shells": {"Co 3d": {"electrons_per_atom": 7.8, "centre_eV": -2.1, "lower_mark_eV": -3.6, "upper_mark_eV": -0.7}, "Pd 4d": {"electrons_per_atom": 9.3, "centre_eV": -3.76, "lower_mark_eV": -5.2, "upper_mark_eV": -1.9}, "Ge 4s": {"electrons_per_atom": 1.6, "centre_eV": -8.79, "lower_mark_eV": -10.2, "upper_mark_eV": -3.3}, "Ge 4p": {"electrons_per_atom": 3.2, "centre_eV": -2.97, "lower_mark_eV": -5.4, "upper_mark_eV": -0.7}}, "states_at_the_fermi_level_per_eV_per_atom": 0.36, "mean_states_per_eV_per_atom_in_ranges_from_the_fermi_level": {"−1.5 to 0 eV": 0.68, "−0.3 to 0 eV": 0.41, "0 to 0.3 eV": 0.39, "0 to 1.5 eV": 0.48}, "shares_at_the_fermi_level_percent": {"Ge 4p": 33, "Co 3d": 30, "Sr 4d": 15, "Pd 4d": 11, "Ge 4s": 4, "the rest": 8}, "states_at_the_fermi_level_per_eV_per_atom_of_its_element": {"Sr 4d": 0.27, "Co 3d": 0.54, "Pd 4d": 0.2, "Ge 4s": 0.033, "Ge 4p": 0.3}}, "structure": {"cell": {"a": 4.25, "c": 10.505}, "sites": [["Sr", "2a", 0, 0, 0], ["Co", "2c", 0, 0.5, 0.25], ["Pd", "2d", 0, 0.5, 0.75], ["Ge", "4e", 0, 0, 0.3665]], "relaxed_in": "r²SCAN", "starting_structure": "a calculated one from the Alexandria database"}, "ground_state": {"method": "r²SCAN", "program": "our DFT code", "energy_above_hull_meV_per_atom": 26, "magnetic_order": "antiferromagnetic"}, "notes_on_the_results": {"notes": ["Within 1.5 eV of the Fermi level the density of states, per eV and atom and averaged over about 0.1 eV, is highest (1.06) at −0.90 eV. It stays above half of that from −2.28 to −0.38 eV, which reaches beyond those 1.5 eV. Within 1.5 eV of the Fermi level it is lowest (0.33) at the upper end of that range."]}, "run_times": {"this_property": ["Our DFT code, r²SCAN single point with density of states, 2 runs (10 atoms, 294 k-points, 1,859-point k-mesh for the density of states, spin-polarised): 2.6 to 2.8 min each on 16 vCPUs (AMD EPYC).", "Of these, the runs added for the analysis of the shells (methods run: r²SCAN) used 45 vCPU-minutes.", "Of these, the runs added for the analysis of the Fermi level (methods run: r²SCAN) used 42 vCPU-minutes.", "A calculation may also rest on runs that weren't added for it."]}}